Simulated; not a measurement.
{"formula": "CaZn4", "space_group": "I4/mmm", "property": "orbital make-up of the electronic states", "method": {"name": "r²SCAN, with Löwdin's projections of the states", "program": "our DFT code", "known_error": "In our tests on 61 crystals, our DFT code and VASP agreed within 0.05 eV on a centre and 1 point on a share nine times in ten, but another choice of orbitals often changes a share by 10 to 60% of itself, and typically moves a centre by 0.1 eV, or by 0.3 for an early metal's d and 0.7 for a metal's p."}, "notes": ["Our DFT code projects the states on free atoms' orbitals, made orthogonal by Löwdin's method, and our own script averages over energy, so counts and shares are approximate.", "A shell's centre is the mean energy of the middle 80% of its filled states, over all its element's atoms, and its marks are the means around their 10% and 90% points. Its count includes its share of the bonds, so a formally empty shell has one too.", "In our tests against measurement (in arXiv:1505.05245 and arXiv:2007.11150), r²SCAN put the d states of Zn and Cd 1.6 to 3.2 eV too high.", "Energies are from the Fermi level, and states are counted down to −17 eV. A shell may have gaps between its marks, so its centre is a mean and needn't be a level. Weight in a distant band can pull a mark far out, and the centre too.", "Densities of states are of both spins, and are converged to about 5%, except beside narrow peaks and in dips. Those at the Fermi level are averaged over about 0.1 eV, so beside a steep edge they take in its tail.", "The empty d shell of Ca is projected on for the shares, and not for the counts.", "The d shell of Ca is wide enough to take in part of the neighbours' states, so its weight at the Fermi level can be too high."], "caution": "Some of these results are doubtful; see the notes after them.", "values": {"filled_shells": {"Zn 3d": {"electrons_per_atom": 10.0, "centre_eV": -7.44, "lower_mark_eV": -7.9, "upper_mark_eV": -6.9}}, "states_at_the_fermi_level_per_eV_per_atom": 0.46, "mean_states_per_eV_per_atom_in_ranges_from_the_fermi_level": {"−1.5 to 0 eV": 0.39, "−0.3 to 0 eV": 0.48, "0 to 0.3 eV": 0.43, "0 to 1.5 eV": 0.36}, "shares_at_the_fermi_level_percent": {"Ca 3d": 30, "Zn 3d": 1, "the rest": 69}, "states_at_the_fermi_level_per_eV_per_atom_of_its_element": {"Ca 3d": 0.69, "Zn 3d": 0.007}}, "structure": {"cell": {"a": 4.138, "c": 10.801}, "sites": [["Ca", "2a", 0, 0, 0], ["Zn", "4d", 0, 0.5, 0.25], ["Zn", "4e", 0, 0, 0.3851]], "relaxed_in": "r²SCAN", "starting_structure": "a calculated one from the Alexandria database"}, "ground_state": {"method": "r²SCAN", "program": "our DFT code", "energy_above_hull_meV_per_atom": 24, "magnetic_order": "none"}, "notes_on_the_results": {"notes": ["Within 1.5 eV of the Fermi level the density of states, per eV and atom and averaged over about 0.1 eV, is highest (0.50) at −0.35 eV. Within 1.5 eV of the Fermi level it is lowest (0.28) at the upper end of that range.", "The rest of the states lies in shells that aren't named, such as most elements' outer s, or in no orbital, as between the atoms. At the Fermi level it is so large that the named shells are a poor description. Most metals' empty p shells aren't projected on, so their neighbours' counts and shares take in part of that weight."]}, "run_times": {"this_property": ["Our DFT code, r²SCAN single point with density of states, 2 runs (5 atoms, 9×9×9 k-mesh, 17×17×17 k-mesh for the density of states): 22 to 26 s each on 4 vCPUs (AMD EPYC).", "Of these, the runs added for the analysis of the shells (methods run: r²SCAN) used 1.7 vCPU-minutes.", "Of these, the runs added for the analysis of the Fermi level (methods run: r²SCAN) used 88 vCPU-seconds.", "A calculation may also rest on runs that weren't added for it."]}}